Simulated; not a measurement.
{"formula": "ZrAl", "space_group": "Cmcm", "property": "phonon spectrum", "method": {"name": "harmonic phonons by finite displacements in r²SCAN", "program": "The DFT code for the forces and phonopy 4.13 for the interpolation, with our own scripts for the force constants and sums", "known_error": "In our tests on crystals that r²SCAN makes metals without moments, the entropy at 298 K was typically 2% from the measured one and at worst 13% too low (13 crystals), the highest optical frequency at Γ, without any longitudinal shift, typically 4% and at worst 14% (14), and the zone's boundary wasn't tested."}, "notes": ["The force constants are from frozen waves at 12 distinct wavevectors, on a superlattice that is at least 10 Å across.", "The electrons are smeared by 0.15 eV, which weakens any anomaly that comes from the Fermi surface.", "The sums over the modes are given whether or not the crystal survives to each temperature, and leave out anharmonicity, thermal expansion and the electrons' part.", "The k-points can move a metal's low modes far: in our tests a denser mesh raised one by half in one metal, and made a large imaginary one real in another.", "An instability that the Fermi surface causes between the calculated wavevectors could be missed, as could a weak one to a uniform strain.", "The Debye temperature is that of a Debye spectrum with the same mean frequency, and can lie far from the usual one, which rests on the sound waves.", "The dispersion's lines are in the reciprocal axes of the conventional cell, and run from Γ up to the wave that doubles the primitive cell. A point with * is interpolated, which is least sure for the lowest branches, and can make a real mode imaginary.", "Wavevectors q are in the reciprocal axes of the conventional cell. After ≡ comes the shortest equivalent one."], "caution": "The crystal's structure or ground state is in some doubt; see the notes after the results.", "values": {"has_imaginary_modes": false, "highest_frequency_cm-1": 394, "optical_frequencies_at_gamma_cm-1": [131, 142, 159, 249, 249, 288, 299, 330, 394], "frequencies_at_zone_boundary_cm-1": {"q = (1/2, 1/2, 1/2)": [53, 53, 125, 125, 159, 159, 260, 260, 265, 265, 365, 365], "q = (1, 0, 0) ≡ (0, 1, 0)": [82, 92, 121, 126, 145, 180, 244, 257, 258, 296, 322, 394], "q = (1/2, 1/2, 0)": [88, 142, 158, 174, 177, 185, 213, 254, 265, 274, 317, 384], "q = (1, 0, 1/2) ≡ (0, 1, 1/2)": [131, 131, 156, 156, 166, 166, 226, 226, 266, 266, 367, 367], "q = (0, 0, 1/2)": [131, 131, 152, 152, 159, 159, 229, 229, 272, 272, 371, 371]}, "dispersion_cm-1": {"(ζ, 0, 0)": {"ζ = 0": [0, 0, 0, 131, 142, 159, 249, 249, 288, 299, 330, 394], "ζ = 1/4*": [85, 103, 118, 152, 152, 164, 234, 254, 281, 290, 326, 390], "ζ = 1/2": [104, 126, 163, 168, 178, 185, 213, 257, 268, 274, 316, 384], "ζ = 3/4*": [106, 136, 144, 147, 147, 187, 230, 259, 266, 287, 320, 391], "ζ = 1": [82, 92, 121, 126, 145, 180, 244, 257, 258, 296, 322, 394]}, "(0, ζ, 0)": {"ζ = 0": [0, 0, 0, 131, 142, 159, 249, 249, 288, 299, 330, 394], "ζ = 1/4*": [27, 29, 52, 131, 140, 162, 247, 252, 285, 298, 330, 394], "ζ = 1/2": [53, 56, 98, 130, 136, 169, 245, 255, 275, 297, 327, 394], "ζ = 3/4*": [73, 80, 126, 129, 132, 176, 244, 257, 263, 296, 324, 394], "ζ = 1": [82, 92, 121, 126, 145, 180, 244, 257, 258, 296, 322, 394]}, "(0, 0, ζ)": {"ζ = 0": [0, 0, 0, 131, 142, 159, 249, 249, 288, 299, 330, 394], "ζ = 1/8*": [39, 51, 61, 133, 147, 159, 246, 247, 287, 289, 338, 393], "ζ = 1/4*": [75, 98, 113, 139, 157, 158, 239, 242, 274, 284, 350, 389], "ζ = 3/8*": [108, 135, 140, 146, 153, 166, 230, 235, 267, 279, 361, 381], "ζ = 1/2": [131, 131, 152, 152, 159, 159, 229, 229, 272, 272, 371, 371]}}, "density_of_states": {"bin_width_cm-1": 20, "percent_of_modes": [0, 0, 1, 3, 5, 5, 12, 11, 13, 1, 0, 6, 9, 15, 3, 0, 3, 3, 4, 6]}, "mean_frequency_cm-1": 214, "mean_frequency_by_element_cm-1": {"Zr": 152, "Al": 275}, "debye_temperature_of_the_mean_frequency_K": 410, "widest_gap_cm-1": 25, "branch_groups": [{"branches": 6, "range_cm-1": [0, 187], "kinetic_energy_percent": {"Zr": 89, "Al": 11}}, {"branches": 4, "range_cm-1": [212, 299], "kinetic_energy_percent": {"Al": 85, "Zr": 15}}, {"branches": 2, "range_cm-1": [316, 394], "kinetic_energy_percent": {"Al": 96}}], "zero_point_energy_meV_per_atom": 39.8, "vibrational_free_energy_meV_per_atom": {"50 K": 40, "100 K": 37, "200 K": 23, "298 K": -1, "600 K": -117, "1000 K": -330}, "vibrational_entropy_J_per_K_mol_atoms": {"50 K": 1.8, "100 K": 7.7, "200 K": 19.3, "298 K": 27.9, "600 K": 44.4, "1000 K": 57.0}, "isochoric_heat_capacity_J_per_K_mol_atoms": {"50 K": 4.7, "100 K": 12.7, "200 K": 20.2, "298 K": 22.6, "600 K": 24.3, "1000 K": 24.7}, "isochoric_specific_heat_at_298_K_J_per_g_K": 0.382, "mean_on_site_force_constant_N_per_m": {"Zr": 140, "Al": 130}, "rms_displacement_along_one_axis_at_298_K_Å": {"Zr": 0.072, "Al": 0.082}, "rms_displacement_along_one_axis_at_0_K_Å": {"Zr": 0.037, "Al": 0.051}, "rms_displacement_by_axis_at_298_K_Å": {"Zr": {"a": 0.071, "b": 0.07, "c": 0.077}, "Al": {"a": 0.1, "b": 0.074, "c": 0.067}}}, "structure": {"cell": {"a": 3.369, "b": 10.904, "c": 4.274}, "sites": [["Zr", "4c", 0, 0.1592, 0.25], ["Al", "4c", 0, 0.4289, 0.25]], "relaxed_in": "r²SCAN", "starting_structure": "a calculated one from the Materials Project"}, "ground_state": {"method": "r²SCAN", "program": "dft", "energy_above_hull_meV_per_atom": 22, "magnetic_order": "none"}, "notes_on_the_results": {"notes": ["The zone's boundary is listed only where a wave doubles the cell. The softest mode there has 73% of its kinetic energy on Zr and 27% on Al. Al moves furthest.", "The remaining notes are on the crystal's structure and ground state.", "Learned potentials relaxed some other structures of this formula and put them higher, and DFT didn't calculate them, so one may still be lower."]}, "run_times": {"this_property": ["r²SCAN single point (4 atoms, 2,304 k-points): 17 s on 4 vCPUs (AMD EPYC).", "r²SCAN single point, 42 runs: from 16 s (4 atoms, 2,304 k-points) to 2.2 min (16 atoms, 576 k-points) on 16 vCPUs, summing to 29 min.", "phonopy, phonon spectrum and thermal properties from given force constants (4 atoms): 2 s on 4 vCPUs (AMD EPYC).", "phonopy, phonon density of states from given force constants (4 atoms): 2 s on 4 vCPUs (AMD EPYC).", "phonopy, phonon dispersion from given force constants (4 atoms): 2 s on 4 vCPUs (AMD EPYC).", "Together these used 7.8 vCPU-hours."]}}